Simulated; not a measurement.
{"series": "exchange with a surface group, as the reaction changes (crystal: GaN; face: (11-20); cover of the other sites: none; other atom's group: H; at a surface Ga atom)", "what_changes": "the reaction", "about": "These values are gathered from the members' own records, and the series may have further members that aren't given here. A pair of members is compared in the methods that have both. The methods disagree on it if two put it in opposite orders, each by more than any stated margin, and it's otherwise too close to tell if one is within that margin. Signs are counted likewise. A percentage is null where the mean size is within the margin. Agreement between methods doesn't show that they're right.", "quantities": [{"quantity": "the barrier from the lowest earlier minimum on the surface to the saddle, in eV", "methods_and_checks": ["Plane-wave PAW DFT on slabs in the DFT code, with no zero-point terms. A learned potential proposed the structures, r²SCAN+rVV10 converged them, and any other method is a single point on those. This sort of step hasn't been checked against measurements. Where 17 of our saddles' energies from the gas were set against experiments, mostly for small molecules on silicon and metals, r²SCAN+rVV10 was off by 0.38 eV on average (70% of their mean size), and too low in 16. On the same structures the error was 0.30 eV (55%) in rev-vdW-DF2, 0.28 eV (51%) in RPBE. RPBE has no dispersion term, so can put a state that dispersion binds, as it does a large adsorbed molecule, far too high. The methods' agreement is therefore also counted without it."], "members": [{"member": "H₂(g) + CH₃* → H* + CH₄(g)", "note": "Its own record lists a doubt. In its lowest product the fragment is on a neighbouring Ga atom, and the group's own site is bare, so the reaction energy includes any difference between those sites.", "r²SCAN+rVV10": 1.18, "HSE06-D3(BJ)": 1.26, "rev-vdW-DF2": 1.17, "RPBE": 1.31, "ωB97M-V": 1.49}, {"member": "H₂(g) + Cl* → H* + HCl(g)", "note": "Only a part of the step has a saddle."}, {"member": "H₂(g) + C₂H₅* → H* + C₂H₆(g)", "note": "Its own record lists a doubt. In its lowest product the fragment is on a neighbouring Ga atom, and the group's own site is bare, so the reaction energy includes any difference between those sites.", "r²SCAN+rVV10": 1.07, "HSE06-D3(BJ)": 1.11, "rev-vdW-DF2": 1.07, "RPBE": 1.2, "ωB97M-V": 1.4}, {"member": "H₂O(g) + C₂H₅* → OH* + C₂H₆(g)", "note": "Its own record lists a doubt. Its largest rise ends at a product far above its lowest. In its lowest product the fragment is on a neighbouring Ga atom, and the group's own site is bare, so the reaction energy includes any difference between those sites.", "r²SCAN+rVV10": 1.32, "HSE06-D3(BJ)": 1.39, "rev-vdW-DF2": 1.32, "RPBE": 1.4, "ωB97M-V": 1.52}, {"member": "NH₃(g) + CH₃* → NH₂* + CH₄(g)", "note": "Only a part of the step has a saddle."}, {"member": "NH₃(g) + C₂H₅* → NH₂* + C₂H₆(g)", "note": "Its own record lists a doubt. It counts from the gas bound at another site. Its largest rise ends at a product far above its lowest. In its lowest product the fragment is on a neighbouring Ga atom, and the group's own site is bare, so the reaction energy includes any difference between those sites.", "r²SCAN+rVV10": 1.96, "HSE06-D3(BJ)": 2.04, "rev-vdW-DF2": 1.91, "RPBE": 1.95, "ωB97M-V": 2.18}, {"member": "NH₃(g) + H* → NH₂* + H₂(g)", "note": "Only a later part of the step has a saddle."}, {"member": "N₂H₄(g) + C₂H₅* → N₂H₃* + C₂H₆(g)", "note": "Its own record lists a doubt. In its lowest product the fragment is on a neighbouring Ga atom, and the group's own site is bare, so the reaction energy includes any difference between those sites.", "r²SCAN+rVV10": 1.67, "HSE06-D3(BJ)": 1.74, "rev-vdW-DF2": 1.61, "RPBE": 1.72, "ωB97M-V": 1.9}], "agreement": {"margin": 0.03, "all methods but RPBE": {"on_each_member's_sign": {"agree": 5, "disagree": 0}, "on_each_pair's_order": {"agree": 9, "disagree": 0, "too_close_to_tell": 1}}, "all methods": {"on_each_member's_sign": {"agree": 5, "disagree": 0}, "on_each_pair's_order": {"agree": 9, "disagree": 0, "too_close_to_tell": 1}}, "HSE06-D3(BJ) against r²SCAN+rVV10": {"on_each_member's_sign": {"agree": 5, "disagree": 0}, "on_each_pair's_order": {"agree": 10, "disagree": 0}, "mean_difference": 0.068, "mean_absolute_difference_as_percent_of_the_mean_size": 4.7, "mean_absolute_difference_in_changes_between_members_as_percent_of_their_mean_size": 4.0}, "rev-vdW-DF2 against r²SCAN+rVV10": {"on_each_member's_sign": {"agree": 5, "disagree": 0}, "on_each_pair's_order": {"agree": 10, "disagree": 0}, "mean_difference": -0.024, "mean_absolute_difference_as_percent_of_the_mean_size": 1.7, "mean_absolute_difference_in_changes_between_members_as_percent_of_their_mean_size": 7.5}, "ωB97M-V against r²SCAN+rVV10": {"on_each_member's_sign": {"agree": 5, "disagree": 0}, "on_each_pair's_order": {"agree": 9, "disagree": 0, "too_close_to_tell": 1}, "mean_difference": 0.258, "mean_absolute_difference_as_percent_of_the_mean_size": 17.9, "mean_absolute_difference_in_changes_between_members_as_percent_of_their_mean_size": 15.4}, "RPBE against r²SCAN+rVV10": {"on_each_member's_sign": {"agree": 5, "disagree": 0}, "on_each_pair's_order": {"agree": 10, "disagree": 0}, "mean_difference": 0.076, "mean_absolute_difference_as_percent_of_the_mean_size": 5.6, "mean_absolute_difference_in_changes_between_members_as_percent_of_their_mean_size": 15.9}}}, {"quantity": "the largest rise on the whole way from the reactants to the products, any desorption included, in eV", "methods_and_checks": ["Plane-wave PAW DFT on slabs in the DFT code, with no zero-point terms. A learned potential proposed the structures, r²SCAN+rVV10 converged them, and any other method is a single point on those. This sort of step hasn't been checked against measurements. Where 17 of our saddles' energies from the gas were set against experiments, mostly for small molecules on silicon and metals, r²SCAN+rVV10 was off by 0.38 eV on average (70% of their mean size), and too low in 16. On the same structures the error was 0.30 eV (55%) in rev-vdW-DF2, 0.28 eV (51%) in RPBE. RPBE has no dispersion term, so can put a state that dispersion binds, as it does a large adsorbed molecule, far too high. The methods' agreement is therefore also counted without it."], "members": [{"member": "H₂(g) + CH₃* → H* + CH₄(g)", "note": "Its own record lists a doubt. In its lowest product the fragment is on a neighbouring Ga atom, and the group's own site is bare, so the reaction energy includes any difference between those sites.", "r²SCAN+rVV10": 1.18, "HSE06-D3(BJ)": 1.26, "rev-vdW-DF2": 1.17, "RPBE": 1.42, "ωB97M-V": 1.49}, {"member": "H₂(g) + Cl* → H* + HCl(g)", "note": "Its own record lists a doubt. In its lowest product the fragment is on a neighbouring Ga atom, and the group's own site is bare, so the reaction energy includes any difference between those sites.", "r²SCAN+rVV10": 1.4, "HSE06-D3(BJ)": 1.41, "rev-vdW-DF2": 1.22, "RPBE": 1.19, "ωB97M-V": 1.37}, {"member": "H₂(g) + C₂H₅* → H* + C₂H₆(g)", "note": "Its own record lists a doubt. In its lowest product the fragment is on a neighbouring Ga atom, and the group's own site is bare, so the reaction energy includes any difference between those sites.", "r²SCAN+rVV10": 1.07, "HSE06-D3(BJ)": 1.11, "rev-vdW-DF2": 1.07, "RPBE": 1.26, "ωB97M-V": 1.4}, {"member": "H₂O(g) + C₂H₅* → OH* + C₂H₆(g)", "note": "Its own record lists a doubt. Its largest rise ends at a product far above its lowest. In its lowest product the fragment is on a neighbouring Ga atom, and the group's own site is bare, so the reaction energy includes any difference between those sites.", "r²SCAN+rVV10": 1.35, "HSE06-D3(BJ)": 1.43, "rev-vdW-DF2": 1.32, "RPBE": 1.4, "ωB97M-V": 1.52}, {"member": "NH₃(g) + CH₃* → NH₂* + CH₄(g)", "note": "Its own record lists a doubt. Its largest rise ends at a product far above its lowest. In its lowest product the fragment is on a neighbouring Ga atom, and the group's own site is bare, so the reaction energy includes any difference between those sites.", "r²SCAN+rVV10": 2.01, "HSE06-D3(BJ)": 2.09, "rev-vdW-DF2": 1.81, "RPBE": 1.75, "ωB97M-V": 2.06}, {"member": "NH₃(g) + C₂H₅* → NH₂* + C₂H₆(g)", "note": "Its own record lists a doubt. It counts from the gas bound at another site. Its largest rise ends at a product far above its lowest. In its lowest product the fragment is on a neighbouring Ga atom, and the group's own site is bare, so the reaction energy includes any difference between those sites.", "r²SCAN+rVV10": 2.15, "HSE06-D3(BJ)": 2.25, "rev-vdW-DF2": 1.97, "RPBE": 1.95, "ωB97M-V": 2.2}, {"member": "NH₃(g) + H* → NH₂* + H₂(g)", "note": "Only a later part of the step has a saddle."}, {"member": "N₂H₄(g) + C₂H₅* → N₂H₃* + C₂H₆(g)", "note": "Its own record lists a doubt. In its lowest product the fragment is on a neighbouring Ga atom, and the group's own site is bare, so the reaction energy includes any difference between those sites.", "r²SCAN+rVV10": 1.67, "HSE06-D3(BJ)": 1.74, "rev-vdW-DF2": 1.61, "RPBE": 1.72, "ωB97M-V": 1.9}], "agreement": {"margin": 0.03, "all methods but RPBE": {"on_each_member's_sign": {"agree": 7, "disagree": 0}, "on_each_pair's_order": {"agree": 17, "disagree": 2, "too_close_to_tell": 2}}, "all methods": {"on_each_member's_sign": {"agree": 7, "disagree": 0}, "on_each_pair's_order": {"agree": 16, "disagree": 3, "too_close_to_tell": 2}}, "HSE06-D3(BJ) against r²SCAN+rVV10": {"on_each_member's_sign": {"agree": 7, "disagree": 0}, "on_each_pair's_order": {"agree": 20, "disagree": 0, "too_close_to_tell": 1}, "mean_difference": 0.0657, "mean_absolute_difference_as_percent_of_the_mean_size": 4.2, "mean_absolute_difference_in_changes_between_members_as_percent_of_their_mean_size": 6.9}, "rev-vdW-DF2 against r²SCAN+rVV10": {"on_each_member's_sign": {"agree": 7, "disagree": 0}, "on_each_pair's_order": {"agree": 20, "disagree": 1}, "mean_difference": -0.0943, "mean_absolute_difference_as_percent_of_the_mean_size": 6.1, "mean_absolute_difference_in_changes_between_members_as_percent_of_their_mean_size": 20.9}, "ωB97M-V against r²SCAN+rVV10": {"on_each_member's_sign": {"agree": 7, "disagree": 0}, "on_each_pair's_order": {"agree": 17, "disagree": 2, "too_close_to_tell": 2}, "mean_difference": 0.159, "mean_absolute_difference_as_percent_of_the_mean_size": 10.8, "mean_absolute_difference_in_changes_between_members_as_percent_of_their_mean_size": 34.1}, "RPBE against r²SCAN+rVV10": {"on_each_member's_sign": {"agree": 7, "disagree": 0}, "on_each_pair's_order": {"agree": 16, "disagree": 3, "too_close_to_tell": 2}, "mean_difference": -0.02, "mean_absolute_difference_as_percent_of_the_mean_size": 11.1, "mean_absolute_difference_in_changes_between_members_as_percent_of_their_mean_size": 48.9}}}, {"quantity": "the saddle's energy from the gas, in eV", "methods_and_checks": ["Plane-wave PAW DFT on slabs in the DFT code, with no zero-point terms. A learned potential proposed the structures, r²SCAN+rVV10 converged them, and any other method is a single point on those. This sort of step hasn't been checked against measurements. Where 17 of our saddles' energies from the gas were set against experiments, mostly for small molecules on silicon and metals, r²SCAN+rVV10 was off by 0.38 eV on average (70% of their mean size), and too low in 16. On the same structures the error was 0.30 eV (55%) in rev-vdW-DF2, 0.28 eV (51%) in RPBE. RPBE has no dispersion term, so can put a state that dispersion binds, as it does a large adsorbed molecule, far too high. The methods' agreement is therefore also counted without it."], "members": [{"member": "H₂(g) + CH₃* → H* + CH₄(g)", "note": "Its own record lists a doubt. In its lowest product the fragment is on a neighbouring Ga atom, and the group's own site is bare, so the reaction energy includes any difference between those sites.", "r²SCAN+rVV10": 1.04, "HSE06-D3(BJ)": 1.11, "rev-vdW-DF2": 1.1, "RPBE": 1.42, "ωB97M-V": 1.33}, {"member": "H₂(g) + Cl* → H* + HCl(g)", "note": "Only a part of the step has a saddle."}, {"member": "H₂(g) + C₂H₅* → H* + C₂H₆(g)", "note": "Its own record lists a doubt. In its lowest product the fragment is on a neighbouring Ga atom, and the group's own site is bare, so the reaction energy includes any difference between those sites.", "r²SCAN+rVV10": 0.88, "HSE06-D3(BJ)": 0.9, "rev-vdW-DF2": 0.96, "RPBE": 1.26, "ωB97M-V": 1.2}, {"member": "H₂O(g) + C₂H₅* → OH* + C₂H₆(g)", "note": "Its own record lists a doubt. Its largest rise ends at a product far above its lowest. In its lowest product the fragment is on a neighbouring Ga atom, and the group's own site is bare, so the reaction energy includes any difference between those sites.", "r²SCAN+rVV10": -0.24, "HSE06-D3(BJ)": -0.1, "rev-vdW-DF2": -0.09, "RPBE": 0.45, "ωB97M-V": 0.03}, {"member": "NH₃(g) + CH₃* → NH₂* + CH₄(g)", "note": "Only a part of the step has a saddle."}, {"member": "NH₃(g) + C₂H₅* → NH₂* + C₂H₆(g)", "note": "Its own record lists a doubt. Its largest rise ends at a product far above its lowest. In its lowest product the fragment is on a neighbouring Ga atom, and the group's own site is bare, so the reaction energy includes any difference between those sites.", "r²SCAN+rVV10": 0.04, "HSE06-D3(BJ)": 0.13, "rev-vdW-DF2": 0.16, "RPBE": 0.73, "ωB97M-V": 0.3}, {"member": "NH₃(g) + H* → NH₂* + H₂(g)", "note": "Only a later part of the step has a saddle."}, {"member": "N₂H₄(g) + C₂H₅* → N₂H₃* + C₂H₆(g)", "note": "Its own record lists a doubt. In its lowest product the fragment is on a neighbouring Ga atom, and the group's own site is bare, so the reaction energy includes any difference between those sites.", "r²SCAN+rVV10": -0.46, "HSE06-D3(BJ)": -0.32, "rev-vdW-DF2": -0.32, "RPBE": 0.68, "ωB97M-V": -0.11}], "agreement": {"margin": 0.03, "all methods but RPBE": {"on_each_member's_sign": {"agree": 4, "disagree": 0, "too_close_to_tell": 1}, "on_each_pair's_order": {"agree": 10, "disagree": 0}}, "all methods": {"on_each_member's_sign": {"agree": 3, "disagree": 2}, "on_each_pair's_order": {"agree": 9, "disagree": 1}}, "HSE06-D3(BJ) against r²SCAN+rVV10": {"on_each_member's_sign": {"agree": 5, "disagree": 0}, "on_each_pair's_order": {"agree": 10, "disagree": 0}, "mean_difference": 0.092, "mean_absolute_difference_as_percent_of_the_mean_size": 17.3, "mean_absolute_difference_in_changes_between_members_as_percent_of_their_mean_size": 7.5}, "rev-vdW-DF2 against r²SCAN+rVV10": {"on_each_member's_sign": {"agree": 5, "disagree": 0}, "on_each_pair's_order": {"agree": 10, "disagree": 0}, "mean_difference": 0.11, "mean_absolute_difference_as_percent_of_the_mean_size": 20.7, "mean_absolute_difference_in_changes_between_members_as_percent_of_their_mean_size": 5.8}, "ωB97M-V against r²SCAN+rVV10": {"on_each_member's_sign": {"agree": 4, "disagree": 0, "too_close_to_tell": 1}, "on_each_pair's_order": {"agree": 10, "disagree": 0}, "mean_difference": 0.298, "mean_absolute_difference_as_percent_of_the_mean_size": 56.0, "mean_absolute_difference_in_changes_between_members_as_percent_of_their_mean_size": 5.6}, "RPBE against r²SCAN+rVV10": {"on_each_member's_sign": {"agree": 3, "disagree": 2}, "on_each_pair's_order": {"agree": 9, "disagree": 1}, "mean_difference": 0.656, "mean_absolute_difference_as_percent_of_the_mean_size": 123.3, "mean_absolute_difference_in_changes_between_members_as_percent_of_their_mean_size": 44.4}}}, {"quantity": "the adsorption energy, in eV", "methods_and_checks": ["Plane-wave PAW DFT on slabs in the DFT code, with no zero-point terms. A learned potential proposed the structures, r²SCAN+rVV10 converged them, and any other method is a single point on those. This sort of step hasn't been checked against measurements. Where 17 of our saddles' energies from the gas were set against experiments, mostly for small molecules on silicon and metals, r²SCAN+rVV10 was off by 0.38 eV on average (70% of their mean size), and too low in 16. On the same structures the error was 0.30 eV (55%) in rev-vdW-DF2, 0.28 eV (51%) in RPBE. RPBE has no dispersion term, so can put a state that dispersion binds, as it does a large adsorbed molecule, far too high. The methods' agreement is therefore also counted without it."], "members": [{"member": "H₂(g) + CH₃* → H* + CH₄(g)", "note": "Its own record lists a doubt. In its lowest product the fragment is on a neighbouring Ga atom, and the group's own site is bare, so the reaction energy includes any difference between those sites.", "r²SCAN+rVV10": -0.14, "HSE06-D3(BJ)": -0.16, "rev-vdW-DF2": -0.07, "RPBE": 0.11, "ωB97M-V": -0.16}, {"member": "H₂(g) + Cl* → H* + HCl(g)", "note": "Its own record lists a doubt. In its lowest product the fragment is on a neighbouring Ga atom, and the group's own site is bare, so the reaction energy includes any difference between those sites.", "r²SCAN+rVV10": -0.2, "HSE06-D3(BJ)": -0.21, "rev-vdW-DF2": -0.12, "RPBE": 0.08, "ωB97M-V": -0.21}, {"member": "H₂(g) + C₂H₅* → H* + C₂H₆(g)", "note": "Its own record lists a doubt. In its lowest product the fragment is on a neighbouring Ga atom, and the group's own site is bare, so the reaction energy includes any difference between those sites.", "r²SCAN+rVV10": -0.18, "HSE06-D3(BJ)": -0.21, "rev-vdW-DF2": -0.12, "RPBE": 0.06, "ωB97M-V": -0.2}, {"member": "H₂O(g) + C₂H₅* → OH* + C₂H₆(g)", "note": "Its own record lists a doubt. Its largest rise ends at a product far above its lowest. In its lowest product the fragment is on a neighbouring Ga atom, and the group's own site is bare, so the reaction energy includes any difference between those sites.", "r²SCAN+rVV10": -1.56, "HSE06-D3(BJ)": -1.48, "rev-vdW-DF2": -1.41, "RPBE": -0.95, "ωB97M-V": -1.49}, {"member": "NH₃(g) + CH₃* → NH₂* + CH₄(g)", "note": "Its own record lists a doubt. Its largest rise ends at a product far above its lowest. In its lowest product the fragment is on a neighbouring Ga atom, and the group's own site is bare, so the reaction energy includes any difference between those sites.", "r²SCAN+rVV10": -1.82, "HSE06-D3(BJ)": -1.78, "rev-vdW-DF2": -1.62, "RPBE": -1.03, "ωB97M-V": -1.79}, {"member": "NH₃(g) + C₂H₅* → NH₂* + C₂H₆(g)", "note": "Its own record lists a doubt. Its largest rise ends at a product far above its lowest. In its lowest product the fragment is on a neighbouring Ga atom, and the group's own site is bare, so the reaction energy includes any difference between those sites.", "r²SCAN+rVV10": -1.92, "HSE06-D3(BJ)": -1.91, "rev-vdW-DF2": -1.75, "RPBE": -1.22, "ωB97M-V": -1.89}, {"member": "NH₃(g) + H* → NH₂* + H₂(g)", "note": "Its own record lists a doubt. Its path starts with one bond already parted, for which no saddle was located. In its lowest product the fragment is on a neighbouring Ga atom, and the group's own site is bare, so the reaction energy includes any difference between those sites.", "r²SCAN+rVV10": -1.92, "HSE06-D3(BJ)": -1.92, "rev-vdW-DF2": -1.76, "RPBE": -1.22, "ωB97M-V": -1.89}, {"member": "N₂H₄(g) + C₂H₅* → N₂H₃* + C₂H₆(g)", "note": "Its own record lists a doubt. In its lowest product the fragment is on a neighbouring Ga atom, and the group's own site is bare, so the reaction energy includes any difference between those sites.", "r²SCAN+rVV10": -2.12, "HSE06-D3(BJ)": -2.06, "rev-vdW-DF2": -1.93, "RPBE": -1.04, "ωB97M-V": -2.01}], "agreement": {"margin": 0.03, "all methods but RPBE": {"on_each_member's_sign": {"agree": 8, "disagree": 0}, "on_each_pair's_order": {"agree": 26, "disagree": 0, "too_close_to_tell": 2}}, "all methods": {"on_each_member's_sign": {"agree": 5, "disagree": 3}, "on_each_pair's_order": {"agree": 22, "disagree": 2, "too_close_to_tell": 4}}, "HSE06-D3(BJ) against r²SCAN+rVV10": {"on_each_member's_sign": {"agree": 8, "disagree": 0}, "on_each_pair's_order": {"agree": 26, "disagree": 0, "too_close_to_tell": 2}, "mean_difference": 0.0163, "mean_absolute_difference_as_percent_of_the_mean_size": 2.5, "mean_absolute_difference_in_changes_between_members_as_percent_of_their_mean_size": 4.8}, "rev-vdW-DF2 against r²SCAN+rVV10": {"on_each_member's_sign": {"agree": 8, "disagree": 0}, "on_each_pair's_order": {"agree": 26, "disagree": 0, "too_close_to_tell": 2}, "mean_difference": 0.135, "mean_absolute_difference_as_percent_of_the_mean_size": 11.0, "mean_absolute_difference_in_changes_between_members_as_percent_of_their_mean_size": 6.6}, "ωB97M-V against r²SCAN+rVV10": {"on_each_member's_sign": {"agree": 8, "disagree": 0}, "on_each_pair's_order": {"agree": 26, "disagree": 0, "too_close_to_tell": 2}, "mean_difference": 0.0275, "mean_absolute_difference_as_percent_of_the_mean_size": 3.2, "mean_absolute_difference_in_changes_between_members_as_percent_of_their_mean_size": 5.3}, "RPBE against r²SCAN+rVV10": {"on_each_member's_sign": {"agree": 5, "disagree": 3}, "on_each_pair's_order": {"agree": 22, "disagree": 2, "too_close_to_tell": 4}, "mean_difference": 0.581, "mean_absolute_difference_as_percent_of_the_mean_size": 47.2, "mean_absolute_difference_in_changes_between_members_as_percent_of_their_mean_size": 35.5}}}, {"quantity": "the reaction energy, in eV", "methods_and_checks": ["Plane-wave PAW DFT on slabs in the DFT code, with no zero-point terms. A learned potential proposed the structures, r²SCAN+rVV10 converged them, and any other method is a single point on those. This sort of step hasn't been checked against measurements. Where 17 of our saddles' energies from the gas were set against experiments, mostly for small molecules on silicon and metals, r²SCAN+rVV10 was off by 0.38 eV on average (70% of their mean size), and too low in 16. On the same structures the error was 0.30 eV (55%) in rev-vdW-DF2, 0.28 eV (51%) in RPBE. RPBE has no dispersion term, so can put a state that dispersion binds, as it does a large adsorbed molecule, far too high. The methods' agreement is therefore also counted without it."], "members": [{"member": "H₂(g) + CH₃* → H* + CH₄(g)", "note": "Its own record lists a doubt. In its lowest product the fragment is on a neighbouring Ga atom, and the group's own site is bare, so the reaction energy includes any difference between those sites.", "r²SCAN+rVV10": -0.45, "HSE06-D3(BJ)": -0.44, "rev-vdW-DF2": -0.42, "RPBE": -0.64, "ωB97M-V": -0.45}, {"member": "H₂(g) + Cl* → H* + HCl(g)", "note": "Its own record lists a doubt. In its lowest product the fragment is on a neighbouring Ga atom, and the group's own site is bare, so the reaction energy includes any difference between those sites.", "r²SCAN+rVV10": 1.05, "HSE06-D3(BJ)": 1.06, "rev-vdW-DF2": 0.96, "RPBE": 0.76, "ωB97M-V": 1.01}, {"member": "H₂(g) + C₂H₅* → H* + C₂H₆(g)", "note": "Its own record lists a doubt. In its lowest product the fragment is on a neighbouring Ga atom, and the group's own site is bare, so the reaction energy includes any difference between those sites.", "r²SCAN+rVV10": -0.42, "HSE06-D3(BJ)": -0.41, "rev-vdW-DF2": -0.4, "RPBE": -0.78, "ωB97M-V": -0.42}, {"member": "H₂O(g) + C₂H₅* → OH* + C₂H₆(g)", "note": "Its own record lists a doubt. Its largest rise ends at a product far above its lowest. In its lowest product the fragment is on a neighbouring Ga atom, and the group's own site is bare, so the reaction energy includes any difference between those sites.", "r²SCAN+rVV10": -0.97, "HSE06-D3(BJ)": -0.85, "rev-vdW-DF2": -0.89, "RPBE": -1.06, "ωB97M-V": -0.89}, {"member": "NH₃(g) + CH₃* → NH₂* + CH₄(g)", "note": "Its own record lists a doubt. Its largest rise ends at a product far above its lowest. In its lowest product the fragment is on a neighbouring Ga atom, and the group's own site is bare, so the reaction energy includes any difference between those sites.", "r²SCAN+rVV10": -0.62, "HSE06-D3(BJ)": -0.57, "rev-vdW-DF2": -0.57, "RPBE": -0.54, "ωB97M-V": -0.58}, {"member": "NH₃(g) + C₂H₅* → NH₂* + C₂H₆(g)", "note": "Its own record lists a doubt. Its largest rise ends at a product far above its lowest. In its lowest product the fragment is on a neighbouring Ga atom, and the group's own site is bare, so the reaction energy includes any difference between those sites.", "r²SCAN+rVV10": -0.6, "HSE06-D3(BJ)": -0.54, "rev-vdW-DF2": -0.55, "RPBE": -0.69, "ωB97M-V": -0.55}, {"member": "NH₃(g) + H* → NH₂* + H₂(g)", "note": "Its own record lists a doubt. In its lowest product the fragment is on a neighbouring Ga atom, and the group's own site is bare, so the reaction energy includes any difference between those sites.", "r²SCAN+rVV10": -0.32, "HSE06-D3(BJ)": -0.27, "rev-vdW-DF2": -0.29, "RPBE": -0.02, "ωB97M-V": -0.28}, {"member": "N₂H₄(g) + C₂H₅* → N₂H₃* + C₂H₆(g)", "note": "Its own record lists a doubt. In its lowest product the fragment is on a neighbouring Ga atom, and the group's own site is bare, so the reaction energy includes any difference between those sites.", "r²SCAN+rVV10": -1.28, "HSE06-D3(BJ)": -1.15, "rev-vdW-DF2": -1.23, "RPBE": -0.98, "ωB97M-V": -1.15}], "agreement": {"margin": 0.03, "all methods but RPBE": {"on_each_member's_sign": {"agree": 8, "disagree": 0}, "on_each_pair's_order": {"agree": 26, "disagree": 0, "too_close_to_tell": 2}}, "all methods": {"on_each_member's_sign": {"agree": 7, "disagree": 0, "too_close_to_tell": 1}, "on_each_pair's_order": {"agree": 22, "disagree": 4, "too_close_to_tell": 2}}, "HSE06-D3(BJ) against r²SCAN+rVV10": {"on_each_member's_sign": {"agree": 8, "disagree": 0}, "on_each_pair's_order": {"agree": 26, "disagree": 0, "too_close_to_tell": 2}, "mean_difference": 0.055, "mean_absolute_difference_as_percent_of_the_mean_size": 7.7, "mean_absolute_difference_in_changes_between_members_as_percent_of_their_mean_size": 7.6}, "rev-vdW-DF2 against r²SCAN+rVV10": {"on_each_member's_sign": {"agree": 8, "disagree": 0}, "on_each_pair's_order": {"agree": 26, "disagree": 0, "too_close_to_tell": 2}, "mean_difference": 0.0275, "mean_absolute_difference_as_percent_of_the_mean_size": 7.0, "mean_absolute_difference_in_changes_between_members_as_percent_of_their_mean_size": 7.0}, "ωB97M-V against r²SCAN+rVV10": {"on_each_member's_sign": {"agree": 8, "disagree": 0}, "on_each_pair's_order": {"agree": 26, "disagree": 0, "too_close_to_tell": 2}, "mean_difference": 0.0375, "mean_absolute_difference_as_percent_of_the_mean_size": 6.7, "mean_absolute_difference_in_changes_between_members_as_percent_of_their_mean_size": 8.6}, "RPBE against r²SCAN+rVV10": {"on_each_member's_sign": {"agree": 7, "disagree": 0, "too_close_to_tell": 1}, "on_each_pair's_order": {"agree": 22, "disagree": 4, "too_close_to_tell": 2}, "mean_difference": -0.0425, "mean_absolute_difference_as_percent_of_the_mean_size": 29.8, "mean_absolute_difference_in_changes_between_members_as_percent_of_their_mean_size": 41.3}}}]}